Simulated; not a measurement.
{"material": "amorphous SiO₂/largely crystalline HfO₂ with an oxide layer of Nb, at 10.9×10¹⁴ cations/cm²", "family": "thinner and thicker dipole layers between amorphous silica and largely crystalline hafnia", "design": {"dopant": "Nb", "codopant": null, "share": 50, "cations": 12}, "added_cations_1e14_per_cm2": {"Nb": 10.88}, "method": "Learned potentials made this structure. NEP89 quenched the two films, and PET-MAD relaxed them, and then, with every mass set to 25 u, melted the middle of the stack at 5000 K, held it at 3200 K for 4.5 ps, cooled it to 1400 K in 9 ps and then to 100 K, and relaxed it. r²SCAN at 500 eV (PAW, Γ point, dipole correction) then relaxed it for up to 12 steps, towards 0.12 eV/Å. Atoms tagged 0 stayed where the potentials put them, and those tagged 2 moved as one body. The undoped stacks' and crystalline oxides' values were calculated beforehand in the DFT code, with the same PAW files. A threshold shift is the vacuum step of a blank, which is the same stack with a layer of HfO₂, less this stack's. The blank's layer has as many cations as this one. What HSE06 adds to the blank is taken from a blank with eight. No cell was tested for whether bonds still join the silica to the hafnia.", "check_against_measurements": "At this dose the method failed its check. With La, Al and Y, mean shifts from the blank were 0.37 V off, where predicting no shift gives 0.29, though the three came out in the measured order. From the stack with no layer, which wasn't the check's zero, they were 0.20 V off. The measured values were interpolated or scaled from other doses, and the other elements and quantities are unchecked at this one. No measured shift was compared for Nb.", "limits": "There is no silicon channel, gate metal or fixed charge, and the layer was put at the interface by hand. The potentials have no explicit long-range electrostatics. PET-MAD's energies favour large dipoles more than r²SCAN's do, so it probably exaggerates differences between layers. The slab's free faces can set its gap. The melt's height is fixed by an assumed volume for each oxide, which the added thickness mostly repeats.", "note": "This is one small glass. Its step scatters from glass to glass by 0.6 to 1.2 V, depending on the layer, so only the mean of many is a prediction. A state's shares are as the DFT code divides it among the atoms, and another division would give other shares.", "zero_of_the_shifts": "The blank only adds HfO₂ to HfO₂, which should shift nothing, yet its vacuum step lies 0.41 ± 0.05 V from that of the stack with no layer, for an unknown cause. So the zero of these shifts is unsure by about that much, and those from the blank were mostly more negative than the measured ones.", "threshold_shift_of_all_cells_V": {"mean": -0.447, "standard_error": 0.063, "cells": 127, "mean_from_the_stack_with_no_layer": -0.03}, "r2SCAN": {"vacuum_step_hafnia_less_silica_eV": -1.035, "slab_gap_eV": 2.981, "highest_filled_state_shares": {"O": 0.96, "Si": 0.0, "Hf": 0.04, "Nb": 0.0}, "lowest_empty_state_shares": {"O": 0.3, "Si": 0.0, "Hf": 0.0, "Nb": 0.69}, "threshold_shift_V": -0.433, "largest_force_left_eV_per_angstrom": 0.074, "dopants": {"Nb": {"effective_coordination_number": 4.92, "oxygen_bond_angstrom": 1.938, "share_of_its_oxygens_on_Si": 0.21, "share_of_its_oxygens_on_Hf": 0.36}}, "Si_O_Si_bridges": 43, "oxygens_on_one_Si": 11, "O_O_bonds": 0}, "structure_from_the_learned_potentials": {"cell_angstrom": [10.5, 10.5, 32.0], "elements": "O O Si O O O O O O O Si O O O Si Si O O Si Si O O Si Si O O Si O Si Si O Si Si Si Si Si O Si Si O Si O Si O O O O O Si O O O O O O Si O O O O O O O Si O O Si O O O O O O Hf Hf Hf O O O Hf O O O O O Hf O O O Hf Hf Hf O O O Hf O O O O O Hf O O O O O O O Hf O O O O Hf O Hf O O Hf Hf O O O Hf O O O O O Hf O Hf Hf Hf Hf O Hf O O O Hf O Hf O Nb O Nb O O O O O O O Nb Nb O O O Nb O O O O O O O O Nb Nb Nb O Nb O Nb O O O O O O Nb O O Nb", "tags": "101000101101001011110110100000111000111111111010111100001000001000010111221122212111221111121222212112122121221211111212211122222221111211122221111111111111111111111111111111111111111111", "positions_angstrom": [[8.424, 8.856, 10.354], [10.096, 2.97, 6.405], [1.152, 9.66, 11.522], [10.276, 7.886, 8.528], [8.275, 9.634, 7.885], [0.673, 5.413, 7.647], [8.533, 4.835, 10.698], [6.567, 9.819, 5.74], [1.033, 6.422, 10.069], [0.94, 0.627, 12.188], [7.968, 6.648, 6.754], [4.958, 5.046, 12.935], [10.433, 0.871, 7.949], [6.603, 4.826, 8.746], [5.766, 6.449, 12.684], [10.237, 1.318, 6.395], [2.504, 6.361, 16.408], [5.014, 0.719, 19.538], [5.972, 2.129, 19.534], [1.867, 5.288, 10.832], [8.426, 7.992, 5.898], [3.38, 2.085, 11.351], [5.856, 3.714, 12.636], [3.906, 7.888, 8.304], [2.842, 6.268, 11.68], [9.047, 0.356, 5.77], [1.273, 0.52, 8.78], [5.052, 3.951, 6.924], [8.095, 9.594, 6.272], [8.754, 8.41, 8.837], [6.203, 3.638, 11.056], [3.518, 7.749, 11.428], [3.078, 2.712, 9.918], [2.573, 0.771, 6.241], [4.541, 2.48, 7.375], [5.128, 10.182, 6.405], [2.498, 8.901, 11.92], [10.02, 1.431, 12.437], [8.877, 9.238, 11.862], [7.904, 8.579, 12.972], [6.952, 4.923, 10.347], [4.784, 7.718, 12.443], [3.536, 1.976, 12.93], [2.843, 4.312, 9.984], [0.621, 4.328, 11.253], [2.347, 10.496, 7.676], [3.574, 0.396, 13.37], [4.578, 6.407, 8.155], [9.761, 3.813, 10.459], [9.585, 2.397, 11.209], [6.496, 6.238, 11.218], [5.062, 2.458, 13.243], [7.896, 7.128, 8.323], [5.435, 1.147, 7.087], [3.135, 2.264, 6.579], [9.962, 4.317, 7.367], [8.854, 0.3, 12.289], [4.354, 2.448, 8.982], [2.32, 7.533, 8.065], [6.473, 6.124, 6.397], [8.878, 5.3, 6.644], [1.109, 0.936, 5.56], [3.995, 8.183, 9.919], [0.96, 6.769, 8.54], [9.624, 3.639, 8.814], [4.681, 8.892, 7.29], [5.628, 5.337, 7.548], [1.762, 1.949, 9.375], [3.78, 10.468, 5.481], [10.412, 8.724, 11.988], [1.791, 3.846, 16.183], [1.088, 9.913, 9.919], [5.734, 5.613, 24.508], [6.988, 2.111, 26.09], [8.084, 7.261, 20.482], [5.967, 2.087, 22.46], [8.457, 5.615, 24.695], [5.734, 2.112, 24.508], [5.696, 0.362, 26.465], [3.094, 7.195, 20.992], [5.695, 7.368, 26.464], [1.852, 0.131, 22.232], [8.35, 7.854, 15.982], [9.078, 3.417, 19.069], [0.442, 3.864, 26.456], [9.573, 7.363, 24.983], [4.967, 2.74, 20.787], [9.959, 2.05, 20.955], [9.772, 3.929, 22.779], [2.968, 0.186, 20.362], [8.574, 3.925, 21.084], [6.99, 9.11, 26.09], [4.628, 0.414, 22.782], [3.209, 2.114, 24.704], [5.737, 9.108, 24.506], [9.571, 3.863, 24.982], [0.442, 0.363, 26.457], [6.967, 9.434, 20.456], [8.458, 9.112, 24.696], [2.452, 2.101, 20.924], [2.218, 0.914, 15.668], [4.321, 7.366, 24.994], [7.056, 7.435, 22.235], [8.138, 7.362, 26.513], [2.883, 3.864, 26.516], [4.558, 7.324, 22.795], [5.695, 3.866, 26.465], [1.799, 3.767, 22.733], [8.136, 3.863, 26.508], [1.733, 9.112, 26.09], [4.535, 3.944, 22.898], [0.441, 7.363, 26.457], [9.197, 7.994, 18.721], [7.84, 5.793, 18.265], [5.914, 5.635, 22.338], [7.753, 10.482, 15.258], [0.892, 1.959, 22.403], [0.484, 5.607, 24.5], [9.874, 7.335, 22.932], [1.735, 5.611, 26.088], [6.99, 5.613, 26.089], [1.847, 7.383, 22.528], [4.303, 8.974, 20.822], [7.14, 0.337, 22.595], [9.572, 0.364, 24.984], [3.206, 9.116, 24.704], [2.882, 0.364, 26.519], [3.207, 5.615, 24.702], [0.481, 2.111, 24.502], [8.138, 0.362, 26.511], [4.322, 0.364, 24.995], [9.836, 0.318, 22.828], [8.547, 0.349, 21.139], [0.564, 8.987, 22.416], [5.771, 9.179, 22.325], [4.323, 3.866, 24.993], [0.977, 8.787, 17.579], [3.251, 3.899, 21.312], [1.336, 3.485, 18.796], [0.483, 9.109, 24.502], [8.454, 2.112, 24.696], [1.735, 2.113, 26.088], [2.881, 7.364, 26.517], [0.523, 5.619, 22.394], [2.399, 2.744, 13.749], [2.868, 7.917, 17.401], [4.722, 7.496, 17.73], [10.399, 2.231, 18.7], [0.218, 5.791, 17.708], [9.36, 0.352, 19.047], [6.938, 1.582, 18.228], [10.417, 2.058, 16.824], [5.962, 5.313, 16.61], [6.028, 3.699, 18.861], [7.106, 5.375, 20.632], [3.842, 10.288, 15.104], [5.704, 5.499, 18.551], [2.886, 8.849, 15.608], [6.632, 6.624, 14.085], [4.527, 5.645, 20.755], [1.158, 2.336, 15.253], [9.573, 5.744, 20.884], [7.154, 2.884, 15.855], [3.845, 4.826, 18.291], [7.212, 3.974, 13.483], [3.554, 9.554, 18.473], [2.42, 6.876, 18.946], [10.221, 2.104, 13.906], [6.288, 7.326, 19.414], [9.128, 6.615, 17.342], [7.159, 4.74, 15.255], [5.488, 9.122, 18.885], [4.942, 1.069, 16.075], [6.756, 1.15, 16.467], [5.444, 9.172, 14.836], [0.192, 9.43, 19.101], [6.408, 9.715, 17.469], [8.796, 5.282, 15.727], [1.968, 5.445, 20.94], [1.609, 8.892, 20.426], [7.096, 3.826, 22.576], [1.322, 0.592, 19.159], [7.258, 8.704, 14.744], [9.594, 9.032, 20.929], [7.271, 2.019, 20.66], [2.058, 4.991, 17.72]]}, "structure_after_r2SCAN": {"cell_angstrom": [10.5, 10.5, 32.0], "elements": "O O Si O O O O O O O Si O O O Si Si O O Si Si O O Si Si O O Si O Si Si O Si Si Si Si Si O Si Si O Si O Si O O O O O Si O O O O O O Si O O O O O O O Si O O Si O O O O O O Hf Hf Hf O O O Hf O O O O O Hf O O O Hf Hf Hf O O O Hf O O O O O Hf O O O O O O O Hf O O O O Hf O Hf O O Hf Hf O O O Hf O O O O O Hf O Hf Hf Hf Hf O Hf O O O Hf O Hf O Nb O Nb O O O O O O O Nb Nb O O O Nb O O O O O O O O Nb Nb Nb O Nb O Nb O O O O O O Nb O O Nb", "tags": "101000101101001011110110100000111000111111111010111100001000001000010111221122212111221111121222212112122121221211111212211122222221111211122221111111111111111111111111111111111111111111", "positions_angstrom": [[8.402, 8.838, 10.348], [10.096, 2.97, 6.405], [1.142, 9.6, 11.5], [10.276, 7.886, 8.528], [8.275, 9.634, 7.885], [0.673, 5.413, 7.647], [8.494, 4.743, 10.726], [6.567, 9.819, 5.74], [1.058, 6.382, 10.056], [0.927, 0.549, 12.2], [7.968, 6.648, 6.754], [4.932, 4.91, 12.908], [10.433, 0.871, 7.949], [6.603, 4.826, 8.746], [5.728, 6.33, 12.685], [10.237, 1.318, 6.395], [2.634, 5.95, 16.336], [5.069, 0.337, 19.388], [6.017, 1.757, 19.374], [1.849, 5.248, 10.863], [8.426, 7.992, 5.898], [3.411, 1.883, 11.312], [5.832, 3.59, 12.567], [3.906, 7.888, 8.304], [2.815, 6.23, 11.709], [9.047, 0.356, 5.77], [1.273, 0.52, 8.78], [5.052, 3.951, 6.924], [8.095, 9.594, 6.272], [8.754, 8.41, 8.837], [6.152, 3.551, 10.984], [3.514, 7.696, 11.432], [3.093, 2.646, 9.948], [2.573, 0.771, 6.241], [4.541, 2.48, 7.375], [5.128, 10.182, 6.405], [2.487, 8.847, 11.904], [10.006, 1.36, 12.409], [8.866, 9.166, 11.865], [7.929, 8.448, 12.962], [6.926, 4.852, 10.342], [4.773, 7.622, 12.454], [3.597, 1.759, 12.891], [2.855, 4.238, 10.099], [0.577, 4.317, 11.265], [2.347, 10.496, 7.676], [3.71, 0.192, 13.339], [4.578, 6.407, 8.155], [9.746, 3.763, 10.46], [9.612, 2.315, 11.159], [6.457, 6.149, 11.219], [5.094, 2.316, 13.189], [7.896, 7.128, 8.323], [5.435, 1.147, 7.087], [3.135, 2.264, 6.579], [9.962, 4.317, 7.367], [8.837, 0.23, 12.287], [4.354, 2.448, 8.982], [2.32, 7.533, 8.065], [6.473, 6.124, 6.397], [8.878, 5.3, 6.644], [1.109, 0.936, 5.56], [3.997, 8.149, 9.927], [0.96, 6.769, 8.54], [9.624, 3.639, 8.814], [4.681, 8.892, 7.29], [5.628, 5.337, 7.548], [1.756, 1.948, 9.373], [3.78, 10.468, 5.481], [10.405, 8.656, 11.95], [1.721, 3.556, 16.119], [1.088, 9.898, 9.904], [5.7, 5.217, 24.336], [6.954, 1.715, 25.918], [8.178, 6.87, 20.399], [5.957, 1.698, 22.296], [8.423, 5.219, 24.523], [5.7, 1.716, 24.336], [5.662, -0.034, 26.293], [3.11, 6.821, 20.863], [5.661, 6.972, 26.292], [1.856, -0.274, 22.084], [8.374, 7.564, 15.948], [9.118, 3.018, 18.933], [0.408, 3.468, 26.284], [9.539, 6.967, 24.811], [4.993, 2.373, 20.609], [9.984, 1.653, 20.812], [9.764, 3.529, 22.617], [3.014, -0.208, 20.225], [8.58, 3.515, 20.928], [6.956, 8.714, 25.918], [4.608, 0.028, 22.577], [3.175, 1.718, 24.532], [5.703, 8.712, 24.334], [9.537, 3.467, 24.81], [0.408, -0.033, 26.285], [6.995, 9.079, 20.336], [8.424, 8.716, 24.524], [2.487, 1.69, 20.793], [2.226, 0.612, 15.568], [4.287, 6.97, 24.822], [7.044, 7.045, 22.093], [8.104, 6.966, 26.341], [2.849, 3.468, 26.344], [4.535, 6.93, 22.627], [5.661, 3.47, 26.293], [1.796, 3.385, 22.536], [8.102, 3.467, 26.336], [1.699, 8.716, 25.918], [4.51, 3.561, 22.714], [0.407, 6.967, 26.285], [9.242, 7.611, 18.642], [7.912, 5.375, 18.144], [5.919, 5.242, 22.187], [7.885, 10.247, 15.235], [0.91, 1.559, 22.255], [0.45, 5.211, 24.328], [9.838, 6.934, 22.732], [1.701, 5.215, 25.916], [6.956, 5.217, 25.917], [1.838, 6.974, 22.386], [4.34, 8.578, 20.659], [7.142, -0.034, 22.46], [9.538, -0.032, 24.812], [3.172, 8.72, 24.532], [2.848, -0.032, 26.347], [3.173, 5.219, 24.53], [0.447, 1.715, 24.33], [8.104, -0.034, 26.339], [4.288, -0.032, 24.823], [9.836, -0.076, 22.672], [8.559, -0.037, 20.99], [0.575, 8.59, 22.27], [5.794, 8.802, 22.17], [4.289, 3.47, 24.821], [1.006, 8.384, 17.435], [3.259, 3.5, 21.106], [1.386, 3.094, 18.68], [0.449, 8.713, 24.33], [8.42, 1.716, 24.524], [1.701, 1.717, 25.916], [2.847, 6.968, 26.345], [0.539, 5.211, 22.228], [2.444, 2.498, 13.712], [2.913, 7.568, 17.246], [4.744, 7.112, 17.706], [10.44, 1.828, 18.573], [0.26, 5.46, 17.589], [9.397, -0.043, 18.904], [7.026, 1.217, 18.095], [10.444, 1.654, 16.72], [5.957, 5.034, 16.547], [6.087, 3.321, 18.716], [7.13, 4.992, 20.48], [3.816, 10.076, 15.095], [5.776, 5.147, 18.497], [2.985, 8.501, 15.491], [6.617, 6.453, 14.068], [4.58, 5.294, 20.574], [1.168, 2.107, 15.166], [9.61, 5.319, 20.713], [7.121, 2.632, 15.728], [3.882, 4.421, 18.264], [7.212, 3.828, 13.375], [3.588, 9.198, 18.304], [2.411, 6.502, 18.806], [10.19, 2.065, 13.859], [6.423, 6.976, 19.276], [9.165, 6.257, 17.232], [7.15, 4.504, 15.169], [5.55, 8.744, 18.752], [4.93, 0.833, 16.07], [6.78, 0.888, 16.326], [5.513, 9.006, 14.821], [0.229, 9.036, 18.962], [6.44, 9.362, 17.338], [8.808, 4.999, 15.589], [1.997, 5.068, 20.764], [1.648, 8.489, 20.284], [7.088, 3.437, 22.42], [1.354, 0.196, 19.035], [7.289, 8.481, 14.746], [9.627, 8.665, 20.788], [7.296, 1.638, 20.519], [2.11, 4.686, 17.741]]}, "run_times": ["melt and quench of 2 cells with the learned potential PET-MAD, 64 runs (186 atoms): 3,165 to 6,610 s each on 4 vCPUs (AMD EPYC, Intel Xeon).", "r²SCAN relaxation, 128 runs (186 atoms): 113 to 1,153 s each on 16 vCPUs (AMD EPYC, Intel Xeon).", "HSE06 single point, 4 runs (186 atoms): 591 to 1,228 s each on 16 vCPUs (AMD EPYC, Intel Xeon)."]}